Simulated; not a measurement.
{"formula": "K3B6O10Br", "space_group": "R3m", "property": "piezoelectric response", "method": {"name": "r²SCAN, from the Berry phases and stresses of strained cells, the Born charges and the vibrations at Γ, at 0 K", "program": "dft", "known_error": "In our tests of r²SCAN on three crystals like wurtzite, d₃₃ was 2 to 20% from the measured one, and a soft crystal's coefficients, or those whose electrons' and atoms' parts largely cancel, can be much further off."}, "notes": ["The coefficients are the independent ones of one domain, in Voigt's notation, with x along a and y in the plane of a and b. e is for a held strain, and d for a free crystal. Both change sign in the inverted crystal.", "The remaining notes are on the crystal's structure and ground state.", "The gap in r²SCAN is typically 20 to 30% too narrow, by our tests."], "structure": {"cell": {"a": 10.114, "c": 8.859}, "sites": [["K", "9b", 0.1527, 0.8473, 0], ["B", "9b", 0.1501, 0.8499, 0.5538], ["B", "9b", 0.2461, 0.7539, 0.3359], ["O", "3a", 0, 0, 0.6624], ["O", "9b", 0.2222, 0.7778, 0.4928], ["O", "18c", 0.1002, 0.4328, 0.2572], ["Br", "3a", 0, 0, 0.2205]], "relaxed_in": "r²SCAN", "starting_structure": "a measured one from the Crystallography Open Database"}, "values": {"largest_longitudinal_e_C_per_m2": 0.26, "largest_longitudinal_d_pC_per_N": 7.2, "largest_shear_d_pC_per_N": 7.8, "size_of_hydrostatic_d_pC_per_N": 2.6, "largest_longitudinal_g_mV_m_per_N": 159, "largest_thickness_coupling_k2_percent": 2.4, "largest_shear_thickness_coupling_k2_percent": 2.8, "largest_clamped_film_e31f_C_per_m2": 0.27, "largest_harvesting_figure_GPa": 1.6, "e_C_per_m2": {"e15": -0.08, "e22": 0.03, "e31": -0.08, "e33": 0.26}, "d_pC_per_N": {"d15": -1.9, "d22": -0.1, "d31": -2.3, "d33": 7.2}, "elastic_constants_GPa": {"C11": 133, "C12": 27.9, "C13": 41.2, "C33": 62.4, "C44": 43.1, "C14": 19.5}}, "measured": ["The measured piezoelectric coefficient d₃₃ is 6.69 pC/N, along c, on a single crystal (Liu et al., Journal of Synthetic Crystals, 2023)."], "ground_state": {"method": "r²SCAN", "program": "dft", "energy_above_hull_meV_per_atom": 0, "magnetic_order": "none"}, "notes_on_the_results": {"notes": ["The longitudinal e is largest in size along c, at +0.26 C/m². Of that, −0.17 comes from the electrons with the atoms held, and +0.43 from the atoms' shifts, to which the vibration at 953 cm⁻¹ (73% B and 27% O, by kinetic energy) gives +0.23.", "A plate's most nearly longitudinal thickness vibration has a coupling k² of up to 2.4%, with the plate's normal along c. Along it, the static permittivity with the cell held is 4.9, and the stiffness against stretching is 62 GPa. A shear thickness vibration's k² is up to 2.8%, with the normal along (x, y, z) = (0.00, −0.46, 0.89). Its motion is along (x, y, z) = (0.00, 0.62, 0.79), with an e of 0.19 C/m² in size and a stiffness at zero field of 28.3 GPa. The static permittivity along that normal is 4.9.", "In a film that its substrate holds in the plane, the transverse coefficient e₃₁,f, which is the charge on its faces for a stretch in the plane, is up to 0.27 C/m² in size, with the film's normal along (x, y, z) = (0.00, −0.22, 0.98). With that normal, e₃₁,f is −0.27 C/m² for a stretch along (x, y, z) = (1.00, 0.00, 0.00), against −0.19 for one across that. Of the −0.27, +0.15 comes from the electrons with the atoms held, and −0.42 from the atoms' shifts, to which the vibration at 953 cm⁻¹ (73% B and 27% O, by kinetic energy) gives −0.27. The harvesting figure e₃₁,f²/ε is up to 1.6 GPa, with the normal along (x, y, z) = (0.00, −0.21, 0.98), where the film's relative permittivity is 5.0.", "In size, the largest longitudinal d is 7.2 pC/N, along c. The largest voltage coefficient g of a plate with electrodes on its faces, which is d over the free crystal's permittivity, both along its normal, is 159 mV m/N, along c. The largest shear coefficient of any cut is 7.8 pC/N in size, with the field along (x, y, z) = (0.00, 0.56, 0.83), and the shear in a plane that contains the field. The hydrostatic coefficient, which is the polarisation that an equal pressure on all sides gives, is 2.6 pC/N in size. For a field along the polar axis, in whichever sense gives the larger result, the least of the three principal strain coefficients is −2.3 pC/N."]}, "run_times": {"this_property": ["r²SCAN DFPT Γ-point phonons, permittivity and Born charges with their ground state (20 atoms, 54 k-points, further k-points of its own for the field's response): 35 s on 16 vCPUs (AMD EPYC).", "r²SCAN single point with Berry-phase polarisation, 5 runs (20 atoms, 4×4×4 k-mesh): 13 to 20 s each on 4 vCPUs (AMD EPYC), summing to 87 s.", "Together these used 15 vCPU-minutes."]}}